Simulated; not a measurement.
{"formula": "Al2AmCl8", "space_group": "P2/c", "property": "refractive index and optical absorption", "method": {"name": "r²SCAN+rVV10 by independent particles, moved to HSE06's gap, without excitons, local fields, phonons or spin–orbit coupling", "program": "dft", "known_error": "We have no test on magnets, and in our tests on 54 other crystals with direct gaps over 1.2 eV, it missed the refractive index measured below the gap by 3% on average."}, "notes": ["In a magnet one shift for all transitions is crude, and those within an ion's own shell, which colour many such crystals, are missing. Local fields would lower the index and the absorption most for light polarised perpendicular to its layers. In our tests on four layered semiconductors, that index less the one within the layers was 0.2 to 0.6 too high, so a large birefringence may be half the real one, and a small one many times too small or of the wrong sign. If p, d or f levels of Am form a band edge, spin–orbit coupling mixes them, which can brighten a weak or forbidden transition, though not one that parity forbids, and can shrink the spread between polarisations. r²SCAN+rVV10 misplaces the f levels of Am, so the transitions from or to them are unreliable.", "The onsets share the error of HSE06's gap. We have no test on such magnets, and in our tests on four magnetic dioxides of actinides HSE06 missed the measured gap by 0.3 eV on average.", "The remaining notes are on the crystal's structure and ground state.", "Nearly all the compounds of Am from which the hull is built are copies of like elements' compounds, so a missing competing phase is likelier than usual.", "In our tests against measurement, r²SCAN bound trivalent americium too weakly, by about 0.8 eV for each Am atom, and tetravalent by 0.4. So it can make americium divalent where it really isn't.", "r²SCAN puts the filled 5f levels of americium too high and the empty ones too low, so the real gap may be much wider than r²SCAN's, as it was by 1.5 to 2 eV in our tests of three dioxides.", "With spin–orbit coupling a gap in r²SCAN+rVV10 is usually too narrow, so it needn't be nearer the real one than the gap without.", "r²SCAN+rVV10 can choose the wrong magnetic order, or give one to a crystal that really has none."], "caution": "Some of these results are doubtful; see the notes after them.", "structure": {"cell": {"a": 6.673, "b": 6.924, "c": 12.782, "beta": 92.19}, "sites": [["Al", "4g", 0.1809, 0.2448, 0.4135], ["Am", "2e", 0, 0.6695, 0.25], ["Cl", "4g", 0.1248, 0.3306, 0.1184], ["Cl", "4g", 0.2648, 0.0065, 0.8271], ["Cl", "4g", 0.233, 0.1727, 0.5757], ["Cl", "4g", 0.3515, 0.4928, 0.3678]], "relaxed_in": "r²SCAN+rVV10", "starting_structure": "a guess, made by putting other elements into another crystal's structure, with its cell estimated from like compounds, by learned potentials and a fit to DFT's volumes"}, "values": {"refractive_index_at_long_wavelengths": 1.72, "electronic_permittivity": 2.95, "refractive_index_at_589_nm": 1.75, "refractive_index_at_589_nm_by_polarisation": {"at 3° from a": 1.73, "nearly perpendicular to the ab plane": 1.76, "along b": 1.76}, "birefringence_at_long_wavelengths": 0.026, "birefringence_at_589_nm": 0.029, "abbe_number": 28, "onset_of_direct_absorption_at_1_per_μm_eV": 3.37, "onset_above_band_gap_eV": 0.32, "onset_of_direct_absorption_at_10_per_μm_eV": 4.16, "direct_absorption_at_589_nm_per_μm": 0, "efficiency_of_an_ideal_solar_cell_0.5_μm_thick_by_direct_absorption_percent": 2.0}, "ground_state": {"method": "r²SCAN+rVV10", "program": "dft", "energy_above_hull_meV_per_atom": 1, "magnetic_order": "ferromagnetic", "kind_of_order_is_decided_in_this_method": false}, "notes_on_the_results": {"notes": ["Every transition is moved up by 1.35 eV, which makes the least direct gap 3.07 eV, as in HSE06. The band gap in HSE06 is 3.05 eV, and without phonons nothing is absorbed between the two.", "The transition across r²SCAN+rVV10's least direct gap, at Γ, is forbidden or nearly so: its Kane energy 2|p|²/m is under 0.01 eV. No transition at that point up to 3.0 eV higher has a mean Kane energy of 1 eV.", "Some polarisation reaches 1 per μm at 3.30 eV, and at 3.44 eV all of them do, a spread of 0.14 eV. The first polarisation lies nearly perpendicular to the ab plane and the last at 3° from a, 89° apart.", "Up to 10 eV, the mean ε₂, smoothed by 0.1 eV, has peaks of 0.78 at 4.2 eV and 0.58 at 5.2 eV.", "Sunlight (AM1.5G) offers 1.6 mA/cm² above the band gap of 3.05 eV, of which a film 500 nm thick on a mirror, with no reflection at its front, absorbs 0.8. With only the radiative loss of a perfect absorber with that gap, a film's efficiency would be 2.0%.", "Spin–orbit coupling, which is left out, narrows the band gap by an estimated 0.63 eV, and may move the onsets by as much. The Abbe number would be lower, with the edge so near to blue light. A solar cell's efficiency could be far from this one.", "The remaining notes are on the crystal's structure and ground state.", "The magnetic order is undecided, since the lowest states are too close to rank with confidence.", "The gap depends on the order: in r²SCAN+rVV10 and on the same k-points, another state, with opposed spins and no net moment, has a gap that is 0.09 eV wider."]}, "run_times": {"this_property": ["HSE06 single point with band energies (22 atoms, 12 k-points, bands at 6 k-points, spin-polarised): 4.7 min on 16 vCPUs (AMD EPYC).", "r²SCAN+rVV10 single point with independent-particle optics, 2 runs (22 atoms, 64 k-points, spin-polarised): 76 s (1 k-point for the optics, 64 empty bands) and 27 min (130 empty bands, k·p interpolation between the k-points) on 16 vCPUs (Intel Xeon).", "Together these used 8.9 vCPU-hours."]}}